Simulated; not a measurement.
{"formula": "CaMg2Sb2", "space_group": "P-3m1", "property": "band gap under pressure", "method": {"name": "r²SCAN+rVV10, from cells of slightly less and more volume with the shape and atoms relaxed, at 0 K", "program": "dft", "known_error": "In our tests of r²SCAN on nine mostly stiff crystals without moments, the gap's dE/d ln V was on average 1.0 eV from the measured one and its dE/dP 7 meV per GPa, though a soft crystal's error per GPa can be many times that."}, "notes": ["The slopes leave out spin–orbit coupling, which can change them.", "The remaining notes are on the crystal's structure and ground state.", "Without spin–orbit coupling, a narrow gap in r²SCAN+rVV10 of a compound of Sb, Te, Hg or Tl can be too wide as well as too narrow.", "With spin–orbit coupling a gap in r²SCAN+rVV10 is usually too narrow, so it needn't be nearer the real one than the gap without."], "structure": {"cell": {"a": 4.648, "c": 7.523}, "sites": [["Ca", "1a", 0, 0, 0], ["Mg", "2d", "1/3", "2/3", 0.3687], ["Sb", "2d", "1/3", "2/3", 0.7549]], "relaxed_in": "r²SCAN+rVV10", "starting_structure": "a measured one from the Crystallography Open Database"}, "values": {"gap_slope_with_pressure_meV_per_GPa": -35.2, "gap_slope_with_log_volume_eV": 1.56, "least_direct_gap_slope_with_log_volume_eV": -1.32, "hydrostatic_bulk_modulus_GPa": 44.4}, "ground_state": {"method": "r²SCAN+rVV10", "program": "dft", "energy_above_hull_meV_per_atom": 0, "band_gap_eV": 1.13, "band_gap_with_spin_orbit_eV": 0.97, "magnetic_order": "none"}, "notes_on_the_results": {"notes": ["With 2% less and more volume (steps of 0.02 in ln V), and the shape and atoms relaxed, the pressure changes by +0.92 and −0.85 GPa, which is a bulk modulus of 44.4 GPa. Each 1% of volume changes a by 0.30% and c by 0.40%.", "The r²SCAN+rVV10 gap changes by −32 meV when squeezed and by +30 meV when stretched, so dE/d ln V is 1.56 eV and dE/dP is −35.2 meV per GPa.", "The least direct gap changes by +26 meV when squeezed and by −27 meV when stretched, so its dE/d ln V is −1.32 eV and its dE/dP is 29.8 meV per GPa."]}, "run_times": {"this_property": ["r²SCAN+rVV10 relaxation in a fixed cell, 5 runs (5 atoms, 320 k-points): from 9 s (2 steps) to 18 s (4 steps) on 4 vCPUs (AMD EPYC), summing to 68 s.", "r²SCAN+rVV10 single point with band energies, 3 runs (5 atoms, 75 k-points): from 3 s (bands at 24 k-points) to 4 s (bands at 46 k-points) on 4 vCPUs (AMD EPYC), summing to 11 s.", "Together these used 5.3 vCPU-minutes."]}}